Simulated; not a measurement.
{"formula": "In2Se5", "space_group": "C2/m", "property": "quasiparticle band gap", "method": {"name": "G₀W₀ from r²SCAN, without phonons or spin–orbit coupling, but for the values that name the coupling", "program": "dft", "known_error": "In our tests on 16 semiconductors with heavy atoms, none an oxide, G₀W₀ from r²SCAN missed the measured band gap by 0.2 eV on average without spin–orbit coupling, and by 0.13 with it."}, "notes": ["The quasiparticles' weights and the gaps between the same states are interpolated between the mesh's points, where other states can leak into them, and so are only rough.", "For the gap with spin–orbit coupling, each band edge is moved as the coupling moves it in r²SCAN.", "The DFT code gives the quasiparticle levels, and our own scripts extrapolate them in plane waves and k-points and interpolate them onto a denser mesh of k-points.", "Coordinates of k are in the reciprocal axes of the conventional cell."], "caution": "Some of these results are doubtful; see the notes after them.", "values": {"band_gap_eV": 1.65, "gap_type": "indirect", "valence_top_at": "near k = (0, 0.22, 0)", "conduction_bottom_at": "near k = (0.5, 0, −0.34)", "least_direct_gap_eV": 1.94, "least_direct_gap_at": "near k = (0.48, 0, −0.34)", "numerical_error_eV": 0.07, "quasiparticle_weight_at_valence_top": 0.74, "quasiparticle_weight_at_conduction_bottom": 0.77, "gap_between_the_same_states_in_r²SCAN_eV": 1.22, "gap_between_the_same_states_with_bare_exchange_eV": 5.6, "band_gap_with_spin_orbit_eV": 1.64, "least_direct_gap_with_spin_orbit_eV": 1.92}, "structure": {"cell": {"a": 12.684, "b": 3.935, "c": 9.192, "beta": 123.75}, "sites": [["In", "4i", 0.3883, 0, 0.6129], ["Se", "2a", 0, 0, 0], ["Se", "4i", 0.1761, 0, 0.6113], ["Se", "4i", 0.4022, 0, 0.0926]], "relaxed_in": "r²SCAN+rVV10", "starting_structure": "a calculated one from the Open Quantum Materials Database"}, "ground_state": {"method": "r²SCAN+rVV10", "program": "dft", "energy_above_hull_meV_per_atom": 55, "band_gap_eV": 1.06, "magnetic_order": "none"}, "notes_on_the_results": {"notes": ["G₀W₀ starts from r²SCAN without rVV10, whose gap on this structure is 1.08 eV.", "In r²SCAN+rVV10 the valence-band top is at a point near k = (0.2, 0, 0.4), where G₀W₀'s band is too near its own top to tell which is higher.", "In r²SCAN, G₀W₀'s two edge states come out about 0.1 eV farther apart than r²SCAN's own band edges, either because they are other states or because their levels are interpolated.", "On 81 k-points, with the screening and the empty bands cut off at 100 eV, G₀W₀'s gap is an unconverged 1.64 eV. Extrapolating the mesh, from 48 and 81 points, changes that by −0.02 eV. Extrapolating the basis, by runs with harder PAW files and cutoffs of up to 260 eV on a coarser mesh, and by a remainder that is fitted to higher cutoffs in small cells, changes it by +0.04 eV. An edge lies between the mesh's points, where the correction is interpolated. The numerical error is about ±0.07 eV, mostly from the basis.", "Spin–orbit coupling changes r²SCAN's gap by under 0.02 eV.", "The remaining notes are on the crystal's structure and ground state.", "Another structure of this formula, one built by analogy with a form of In₂Te₅, in space group Cc, lies 36 meV per atom below the crystal."]}, "run_times": {"this_property": ["G₀W₀@r²SCAN quasiparticle energies with their ground state, 2 runs (7 atoms, 486 bands, 100 eV screening cutoff): 20 s (48 k-points) and 32 s (81 k-points) on 16 vCPUs (AMD EPYC).", "G₀W₀@r²SCAN quasiparticle energies with their ground state, 4 runs (7 atoms, 3 k-points): from 8 s (486 bands, 100 eV screening cutoff) to 45 s (1,877 bands, 260 eV screening cutoff) on 4 vCPUs (AMD EPYC), summing to 84 s.", "r²SCAN+rVV10 single point with band energies, 2 runs (7 atoms, 60 k-points): 9 s (bands at 4 k-points) and 11 s (bands at 36 k-points) on 4 vCPUs (Intel Xeon).", "r²SCAN single point, 2 runs (7 atoms): 6 s (200 k-points) and 23 s (60 k-points) on 4 vCPUs (AMD EPYC).", "r²SCAN single point with band energies, 3 runs (7 atoms, 60 k-points): from 6 s (bands at 35 k-points) to 9 s (bands at 49 k-points) on 4 vCPUs, summing to 23 s.", "r²SCAN+SOC single point with band energies (7 atoms, 60 k-points, with a search for the band edges over many further k-points): 23 s on 4 vCPUs (AMD EPYC 9R45).", "r²SCAN single point with band energies (7 atoms, 60 k-points, bands at 3 k-points): 10 s on 4 vCPUs (Intel Xeon Platinum 8259CL).", "Together these used 26 vCPU-minutes."]}}